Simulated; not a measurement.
{"formula": "Ag2ZnSnTe4", "space_group": "I-4", "property": "point defect", "of": {"defect": "Ag vacancy", "site": ["Ag", "2a", 0, 0, 0]}, "method": {"name": "r²SCAN+rVV10 supercell at one k-point, searched from several starting structures in PBEsol, corrected for its size, and set against HSE06's band edges", "program": "VASP 6.6.1, with our DFT code for the band edges and the permittivity, and pydefect 0.10.1 for the correction"}, "notes": ["The remaining notes are on the crystal's structure and ground state.", "The ground state's two gaps alone don't show whether spin–orbit coupling has inverted the bands.", "r²SCAN+rVV10 puts Cu's and Ag's filled d levels too high, so such a compound's gap is typically 0.6 to 1.1 eV too narrow, and can close.", "With spin–orbit coupling a gap in r²SCAN+rVV10 is usually too narrow, unless the bands are inverted, so it needn't be nearer the real one than the gap without."], "caution": "Some of these results are doubtful; see the notes after them.", "values": {"host_band_gap_eV": 0.88, "stable_charges": [0, -1], "transition_levels": [{"charges": "0/-1", "above_valence_band_eV": 0.04, "below_conduction_band_eV": 0.84, "kind": "shallow acceptor"}], "formation_energy_with_fermi_level_at_valence_band_top_eV": {"0": 0.55, "-1": 0.59}, "formation_energy_with_fermi_level_in_mid_gap_eV": 0.15, "growth_for_these_energies": {"favours_the_defect": "most", "chemical_potentials_from_elements_at_0_K_eV": {"Ag": -0.12}, "in_equilibrium_with": ["the phases into which the crystal would decompose, in its place", "elemental Te", "solid Ag₂Te from the Materials Project"]}}, "structure": {"cell": {"a": 6.388, "c": 12.38}, "sites": [["Ag", "2a", 0, 0, 0], ["Ag", "2c", 0, 0.5, 0.25], ["Zn", "2b", 0, 0, 0.5], ["Sn", "2d", 0, 0.5, 0.75], ["Te", "8g", 0.241, 0.2419, 0.3806]], "relaxed_in": "r²SCAN+rVV10", "starting_structure": "a calculated one, made by putting other elements into a structure from the Materials Project or the Crystallography Open Database and relaxing it with the learned potential PET-OMat"}, "ground_state": {"method": "r²SCAN+rVV10", "program": "our DFT code", "energy_above_hull_meV_per_atom": 18, "magnetic_order": "none"}, "notes_on_the_results": {"notes": ["Charges from +1 to −1 were calculated, in a supercell of 48 atoms whose images lie 11.8 Å apart. There, at one mean-value k-point, away from Γ, VASP relaxed seven defect structures with PBEsol, and then, with r²SCAN+rVV10, the best at each charge that the defect held. A relaxation stops, often at its first step in the second functional, once it is predicted to gain under 4 meV more in the first or 8 meV in the second, and that gain is counted. One that runs out of steps may have up to 50 meV left. The size correction (after Kumagai and Oba) uses a static permittivity of 11.2 to 11.9 by axis, from our DFT code's perturbation theory with r²SCAN. That functional gives this crystal a direct gap of only 0.45 eV, so the permittivity is a rough one, from a coarse k-mesh that avoids the points of high symmetry. Of two sites it is on the one that is lowest at a charge of −1, by 0.07 eV in PBEsol. Its other charges were started only there, and on another site its levels may differ.", "Aligned by the mean electrostatic potential, HSE06's valence-band top lies 0.27 eV below r²SCAN+rVV10's, and its conduction-band bottom 0.19 eV above r²SCAN+rVV10's, whose gap is 0.42 eV with the supercell's settings. These values leave out spin–orbit coupling, which narrows the ground state's gap by 0.18 eV. Unless it is said below, a deep level stays put while those edges move, so its depth changes by that edge's shift.", "The level (0/−1) is shallow: no deeper state of its hole was found by a search that began in PBEsol, and a hydrogen-like model with a calculated band mass of 0.41 free-electron masses binds it by roughly 0.043 eV.", "At a charge of −1, its 4 nearest Te (at first 2.76 Å away) move about 0.25 Å inwards.", "These energies put the crystal 18 meV per atom above its competing phases of other formulas, which is within the functional's error, so it is taken as level with them, which narrows the chemical potentials' range or fixes them.", "With the Fermi level less than 0.29 eV below the conduction-band bottom its energy is below zero, so it would form until it had pushed the Fermi level back."], "on_the_method": {"known_error": "This sort of defect wasn't checked systematically, but donors' levels deeper than 0.1 eV were 0.4 eV from measured ones on average, and anion vacancies' 0.6 eV; formation energies were 0.5 eV off for Schottky and Frenkel pairs, nearly all in halides, and a like calculation of neutral oxygen vacancies was 0.8 eV off."}}, "run_times": {"this_property": ["Our DFT code, r²SCAN single point, 2 runs (8 atoms): 10 s (36 k-points) and 22 s (144 k-points) on 4 vCPUs.", "Our DFT code, r²SCAN single point with band energies, 2 runs (8 atoms, 5×5×5 k-mesh): 15 s (bands at 3 k-points) and 41 s (bands at 80 k-points) on 4 vCPUs.", "Our DFT code, HSE06 single point with band energies (8 atoms, 75 k-points, bands at 1 k-point): 80 s on 16 vCPUs (AMD EPYC).", "Our DFT code, HSE06 single point (8 atoms, 75 k-points): 65 s on 16 vCPUs (AMD EPYC).", "Our DFT code, r²SCAN single point with band energies (8 atoms, 75 k-points, bands at 4 k-points): 7 s on 4 vCPUs (Intel Xeon 6975P-C).", "Our DFT code, r²SCAN DFPT permittivity and Born charges with their ground state (8 atoms, 32 k-points): 1.8 min on 16 vCPUs (AMD EPYC).", "Our DFT code, r²SCAN DFPT Γ-point phonons with their ground state (8 atoms, 32 k-points): 62 min on 4 vCPUs (Intel Xeon Platinum 8488C).", "pydefect, finite-size charge corrections, 6 runs: 2 to 3 s each on 4 vCPUs (AMD EPYC), summing to 17 s.", "Its runs, timed or not, include those on the perfect crystal, and any on an element, but not those behind its hull of competing phases."]}}